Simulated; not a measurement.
{"formula": "AgFeSe2", "space_group": "I-42d", "property": "relaxed structure and ground state", "method": {"name": "vdW-DF2", "program": "VASP 6.6.1", "in_general": "The crystal is relaxed with density functional theory in VASP, a plane-wave PAW code, using vdW-DF2, a nonlocal van der Waals functional, with spin. DFT starts from a learned potential's guess (PET-MAD or PET-OMat) where that lies near the starting structure, and from the starting structure too where the guess goes far. A few collinear magnetic orders are tried wherever a moment survives, and the relaxation keeps the starting symmetry unless such an order lowers it. All this is at 0 K, for perfectly ordered crystals, without zero-point energy, spin–orbit coupling or a Hubbard U. VASP gives the energies, forces and stresses, and our own optimiser moves the atoms and the cell, with the stress corrected for the finite cutoff.", "caveats": ["This functional's exchange is a GGA's, which makes a magnetic insulator's gap far too narrow, or closes it. In our test rev-vdW-DF2 gave NiCl₂ 1.0 eV, where HSE06 gave 4.2."]}, "notes": ["This functional's exchange is a GGA's, which makes a magnetic insulator's gap far too narrow, or closes it. In our test rev-vdW-DF2 gave NiCl₂ 1.0 eV, where HSE06 gave 4.2."], "structure": {"cell": {"a": 6.128, "c": 11.31}, "sites": [["Ag", "4a", 0, 0, 0], ["Fe", "4b", 0, 0, 0.5], ["Se", "8d", 0.2973, 0.25, 0.125]], "relaxed_in": "vdW-DF2", "starting_structure": "a calculated one from the Alexandria database", "before_relaxation": {"space_group": "I-42d", "cell": {"a": 5.92, "c": 11.084}, "sites": [["Ag", "4a", 0, 0, 0], ["Fe", "4b", 0, 0, 0.5], ["Se", "8d", 0.2869, 0.25, 0.125]]}}, "values": {"volume_Å3_per_atom": 26.55, "density_g_per_cm3": 5.03, "formation_energy_eV_per_atom": -0.258, "band_gap_eV": 0.18, "least_direct_gap_eV": 0.47, "magnetic_order": "antiferromagnetic", "net_spin_moment_μB_per_formula_unit": 0.0, "largest_atomic_spin_moment_μB": 3.14}, "notes_on_the_results": {"notes": ["Relaxed AgFeSe₂: space group I-42d, 8 atoms in the primitive cell, 26.55 Å³ per atom, 5.03 g/cm³", "Neighbours: Ag has 4 Se at 2.77 Å [AgSe₄ tetrahedron, angles 105 to 119°]. Fe has 4 Se at 2.43 Å [FeSe₄ tetrahedron]. Se has 2 Fe at 2.43 Å (118° apart) and 2 Ag at 2.77 Å.", "Formation energy: −0.258 eV per atom, from fcc Ag (space group Fm-3m), ferromagnetic bcc Fe (space group Im-3m) and trigonal Se (space group P3_121).", "Magnetism: antiferromagnetic, with no net moment. Spins are opposed in all of the Fe–Fe pairs at 4.17 Å. The spins form alternating (001) layers, 2.8 Å apart. The moments within atomic spheres, whose radii are about 0.4 of each atom's shortest bond and so grow with it, are Fe ±3.14 μB.", "This is the lowest state found from 11 collinear starts. On the structure relaxed from parallel spins, rougher runs with fewer k-points give the states these energies in meV per Fe, by the share of Fe–Fe pairs that are opposed: this order (all at 4.18 Å and none at 6.12 Å), −383; 3/4 at 4.18 Å and half at 6.12 Å, −316; half at 4.18 Å and all at 6.12 Å, −219; half at 4.18 Å and none at 6.12 Å, −216; parallel, 0. With each relaxed and with the full k-points, this state lies 398 meV per Fe below parallel spins. The list leaves out further states, from −115 up. In the list, the states at −216 and 0 are metals.", "Band gap (vdW-DF2): 0.18 eV, indirect, from the zone-boundary point k = (0.5, 0.5, 0) to the zone-boundary point k = (0, 0, 1). The least direct gap is 0.47 eV, at the zone-boundary point k = (0, 0, 1). Here k is in the reciprocal axes of the conventional cell."]}, "run_times": {"this_calculation": ["The learned potential PET-OMat, first guess at the structure, which DFT may not use (8 atoms): 9 s on 4 vCPUs (AMD EPYC).", "VASP, vdW-DF2 single point, 12 runs (8 atoms): from 55 s (5×5×5 k-mesh, light settings) to 11 min (245 k-points, spin-polarised) on 16 vCPUs, summing to 36 min.", "VASP, vdW-DF2 single point, 4 runs (16 atoms, 64 k-points, spin-polarised, light settings): 3.2 to 5.2 min each on 32 vCPUs, summing to 18 min.", "The learned potential PET-OMat, finite-difference Hessian to precondition DFT's relaxation, 2 runs (8 atoms): 7 to 8 s each on 4 vCPUs (AMD EPYC).", "VASP, vdW-DF2 relaxation, 2 runs (8 atoms, spin-polarised): 5.4 min (75 k-points, 5 steps) and 7.6 min (5×5×5 k-mesh, 3 steps) on 16 vCPUs (AMD EPYC).", "VASP, vdW-DF2 single point with band energies (8 atoms, 5×5×5 k-mesh, bands at 117 k-points, spin-polarised): 6.7 min on 16 vCPUs (Intel Xeon).", "Together these used 24 vCPU-hours."]}}